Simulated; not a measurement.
{"formula": "Ag5In", "space_group": "Cmmm", "property": "Bader charges", "method": {"name": "r²SCAN, with Bader's analysis of the density", "program": "our DFT code", "known_error": "In our tests on over 100 crystals, our DFT code's and VASP's mean charges of an element differed by 0.01 e in the median, and by about 0.3 e at most, in perchlorates, where our DFT code's match a calculation with all the electrons."}, "notes": ["Sites are numbered by element in the order of the structure's list, and are given only where an element's atoms differ by 0.05 e or more.", "A Bader charge is not an oxidation state: in a salt it's usually smaller, and in an alloy it also counts how the atoms share the space.", "Our own script averages the atoms' charges, and gives any maximum of the density on a bond between two like atoms of a non-metal or metalloid to those atoms.", "Electrons between the atoms, as in an electride, count as an atom's unless the density has a maximum there."], "values": {"mean_charges_e": {"Ag": -0.09, "In": 0.45}, "charges_of_unlike_sites_e": {"Ag1": -0.14, "Ag2": -0.07, "Ag3": -0.08}, "mean_basin_volumes_Å3": {"Ag": 18.0, "In": 18.3}}, "structure": {"cell": {"a": 4.119, "b": 12.396, "c": 4.232}, "sites": [["Ag", "2a", 0, 0, 0], ["Ag", "4i", 0, 0.3309, 0], ["Ag", "4j", 0, 0.1681, 0.5], ["In", "2c", 0.5, 0, 0.5]], "relaxed_in": "r²SCAN", "starting_structure": "a calculated one from the Alexandria database"}, "ground_state": {"method": "r²SCAN", "program": "our DFT code", "energy_above_hull_meV_per_atom": 7, "magnetic_order": "none"}, "notes_on_the_results": {"notes": ["The remaining notes are on the crystal's structure and ground state.", "Another structure of this formula, one from Alexandria in space group C2/m, lies 7 meV per atom below the crystal."]}, "run_times": {"this_property": ["Our DFT code, r²SCAN single point with Bader charges (6 atoms, 768 k-points): 44 s on 4 vCPUs (Intel Xeon)."]}}